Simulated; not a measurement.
{"formula": "B3N3H6Cl6", "space_group": "Pnma", "property": "band gap", "method": {"name": "HSE06, without phonons or spin–orbit coupling, but for the values that name the coupling", "program": "dft", "known_error": "In our tests on crystals of molecules or rare-gas atoms, HSE06's gap was 2 to 4.6 eV narrower than our G₀W₀'s and 3.8 narrower than one measured band gap, though 0.3 above one edge of absorption."}, "values": {"band_gap_eV": 7.39, "gap_type": "direct", "valence_top_at": "Γ", "conduction_bottom_at": "Γ", "least_direct_gap_eV": 7.39, "band_gap_with_spin_orbit_eV": 7.39}, "structure": {"cell": {"a": 10.264, "b": 11.943, "c": 8.104}, "sites": [["B", "4c", 0.0394, 0.25, 0.2099], ["B", "8d", 0.1675, 0.1358, 0.9682], ["N", "4c", 0.2355, 0.25, 0.9234], ["N", "8d", 0.1136, 0.1434, 0.149], ["H", "4c", 0.2548, 0.25, 0.7996], ["H", "4c", 0.3266, 0.25, 0.9773], ["H", "8d", 0.055, 0.0747, 0.1671], ["H", "8d", 0.1907, 0.1302, 0.2274], ["Cl", "4c", 0.042, 0.25, 0.439], ["Cl", "4c", 0.3703, 0.25, 0.3665], ["Cl", "8d", 0.0354, 0.1059, 0.8212], ["Cl", "8d", 0.2077, 0.5239, 0.4669]], "relaxed_in": "r²SCAN+rVV10", "starting_structure": "a measured one from the Crystallography Open Database"}, "ground_state": {"method": "r²SCAN+rVV10", "program": "dft", "energy_above_hull_meV_per_atom": 16, "band_gap_eV": 6.45, "magnetic_order": "none"}, "notes_on_the_results": {"notes": ["Spin–orbit coupling doesn't change the gap in r²SCAN on this structure, and so is taken not to change HSE06's."]}, "run_times": {"this_property": ["HSE06 single point with band energies (72 atoms, 8 k-points, bands at 4 k-points): 52 s on 32 vCPUs (Intel Xeon).", "r²SCAN single point, 2 runs (72 atoms): 12 s (12 k-points) and 12 s (54 k-points) on 16 vCPUs.", "r²SCAN single point with band energies, 2 runs (72 atoms, 12 k-points): 8 s (bands at 5 k-points) and 39 s (bands at 48 k-points) on 16 vCPUs.", "r²SCAN+SOC single point with band energies (72 atoms, 12 k-points, with a search for the band edges over many further k-points): 1.9 min on 16 vCPUs (Intel Xeon).", "Together these used 77 vCPU-minutes.", "Of these, the runs added for a study of the band edges with spin–orbit coupling (methods run: r²SCAN, r²SCAN+SOC) used 49 vCPU-minutes.", "A calculation may also rest on runs that weren't added for it."]}}